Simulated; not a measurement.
{"property": "capture of carriers at a defect's level", "host": "tetragonal SrTiO₃", "formula": "SrTiO3", "space_group": "I4/mcm", "defect": "Os on a site of Ti", "symbol": "Os_Ti", "level": "(+4/+3)", "series": ["Capture at the levels of Os_Ti in tetragonal SrTiO₃", "Capture at the (+4/+3) level of Os_Ti in tetragonal SrTiO₃, alone and with a neighbouring defect", "Capture at the (+4/+3) level of defects on a site of Ti in tetragonal SrTiO₃", "Capture at the (+4/+3) level of Os on a cation's site, in several hosts"], "method": "Every value is calculated by DFT, and not measured, in our plane-wave PAW DFT code. Each is under its method's name: the screened hybrid HSE06; DD-r²SCAN, which is r²SCAN with a share of 1/ε∞ = 0.177 of unscreened exact exchange; the middle-range hybrid HISS; or plain r²SCAN, whose gap is too narrow. The cell has 130 sites, on r²SCAN's lattice, with one mean-value k-point and smooth cutoffs centred on 510 eV (HSE06 and HISS) and 540 eV (DD-r²SCAN and r²SCAN). Each charge's start came from a search of many sites, shapes and spins in r²SCAN and HSE06. HSE06 relaxed those starts. To find two states that a downhill path joins, one charge's structure is then given the other charge and relaxed. Each method relaxed both states at those spins, and followed each along the line through the minima, with closed shells kept unpolarised. Lower electronic states were searched for at both minima's structures, and not at the other points. The points take a looser SCF tolerance than the default, which moved a test's energy by under 0.2 meV. Where the carrier leaves its orbital on the defect, the difference of the two curves is extended as a straight line. Levels have Kumagai and Oba's correction (Phys. Rev. B 89, 195205), and count from that method's own band edges. The ions beyond the cell are added, as a second vibration that a point charge displaces, to the relaxation energies, Huang–Rhys factors, light, barriers and cross-sections. Cross-sections follow Alkauskas, Yan and Van de Walle (Phys. Rev. B 90, 075202), on each method's anharmonic curves. All take HSE06's electron–phonon coupling with the bands within 26 meV of the edge, uncorrected for the cell's charge, and a point charge's Sommerfeld factor at HSE06's harmonic mean mass. That analysis is by our own code. There is no spin–orbit coupling, dispersion term, vibrational entropy or narrowing of the gap by vibrations.", "lab_check": {"result": "This kind missed most of the marks that were set before it was compared with measurements. Only its levels passed. The figures are HSE06's, mostly for Si, Ge and GaN, and no gate oxide or silicon nitride was checked.", "levels": "Passed in HSE06 and DD-r²SCAN, and missed in the other two. 55 of 57 were found, and missed by 0.13 eV on average (10% of the gap), and by up to 0.67. DD-r²SCAN's missed by 0.13, HISS's by 0.18 and r²SCAN's by 0.28. Differences within a host missed by 0.14 eV, which is 90% of their mean size, though those over 0.2 eV had the right sign in 93% of pairs. The only three in oxides (Ga₂O₃ and ZnO) were all about 0.4 eV too shallow (34 to 71% of their depth). HSE06's gaps of GaN and AlN are 8% too narrow, and the other hybrids' 5 to 16% too wide. Oxides' gaps may be further off.", "relaxation_energies": "Missed. 20 were too large by 0.17 eV on average (53% of the measured mean), as an offset and not a factor, and the other hybrids' were larger still. In GaN about 0.07 eV of that comes from how the measured ones are defined. Changes within a host were good to 28%, and those over 0.1 eV had the right sign in 96% of pairs. Ten phonon energies were 37% too low, largely as they leave out the ions beyond the cell.", "light": "Missed. All 16 energies were too low, by 0.45 eV on average (17%; DD-r²SCAN's missed by 12% and HISS's by 11%) and by up to 1.3 in ZnO, though changes over 0.2 eV within a host all had the right sign. Ten widths in GaN were within 11% on average, but their order was unreliable.", "cross_sections": "Missed badly. 30 of 44 got a value. The 16 that release under three times their relaxation energy were off by a median factor of 10, and by up to 10⁵. The other 14 were off by a median factor of about 6,000, and by up to 10¹⁰ or more, nearly all too low, as were all 7 at attractive centres.", "barriers": "Missed. The cross-sections' own had a value for only 11, which missed by 0.02 eV on average, or as much as their size. Of the 16 classical barriers on the curves, 8 were under 0.1 eV, and the rest were 0.12 to 2.3 eV. So a high barrier or a small cross-section here doesn't show that the real capture is slow."}, "known_error": "A random sample, of 69 levels of 25 defects, was repeated in HSE06 in a cell about twice as large, at one k-point. In gaps over 2 eV the levels moved by 0.3% of the gap on average, the relaxation energies by 1.5% of their mean and the barriers by 5% of theirs. In narrower gaps those were 1.3%, 7% and 27%, the last mostly in a few cases. Cross-sections typically moved under twofold, but at worst by over 10⁵ (in Ge). By the later, fuller set of those repeats, about one in nine distances between the minima, and one in seven Huang–Rhys factors, moved by 10% or more. Searching 26 crossings in all coordinates changed their barriers by about 20% of their mean, and lowered 5 by over 0.1 eV. In a small cell, VASP's HSE06 repeated 172 sums of the two relaxation energies to 0.3% of their mean in the wider gaps, and to 0.5% in the narrower. In one more it ended in another electronic state, and was 55% higher. A barrier that rests on an extended curve is rough. Searching 47 defects again, with three times the random moves, found a state that was over 0.1 eV lower at 5 of their 154 stable charges (3%), all in oxides.", "definitions": "Q is the mass-weighted distance along the straight line from the higher charge's minimum (x = 0) to the lower's (x = 1). A charge's relaxation energy is its energy at the other's structure above its own minimum. Its phonon energy is from the cell's curvature along Q about that minimum, and its Huang–Rhys factor counts the phonons in its relaxation. A barrier on the curves is the least classical energy at which the two states meet, with the carrier at its band's edge. Tunnelling or a crossing off the line can make a real activation energy far lower, and a repulsive centre's field adds to it. Marcus's is (released − λ)²/4λ, for the mean relaxation energy λ, where the two are within twofold. A capture is inverted if it releases more than the final charge's relaxation energy. Light's energies are vertical ones, between the level and that band's edge. They're given where they lie in the gap and both charges keep the carrier on the defect, and don't show that it glows. A width is at half height, for a Gaussian. It takes one vibration along the line for all those in the cell, and so is narrower than they would give wherever soft and stiff ones both take part. A cross-section is for direct capture by many phonons alone, into one final structure, and is the coefficient over √(3kT/m), with the density-of-states mass. It leaves out capture through excited or hydrogen-like states, other vibrations, Auger capture and light, so a real one can be far larger. The carrier is taken to be in its band, though many oxides trap holes by themselves. A host's atom between the sites, with an empty site beside it, has sometimes just swung aside by about 1 Å, with its bonds whole. A small v is a vacancy.", "notes_with_values_in_HSE06_unless_they_name_another_method": ["This host has a very soft polar vibration, so its values depend more than most on the cell and the lattice.", "Some of these results are doubtful; see the notes after them."], "band_gap_eV": {"HSE06": 3.35, "DD-r²SCAN": 3.75, "HISS": 4.06, "r²SCAN": 2.3}, "level_above_valence_band_eV": {"HSE06": 0.74, "DD-r²SCAN": 0.83, "HISS": 0.77, "r²SCAN": 0.44}, "distance_between_the_minima_u½Å": {"HSE06": 1.62, "DD-r²SCAN": 1.72, "HISS": 1.61, "r²SCAN": 1.58}, "longest_move_of_an_atom_Å": {"HSE06": 0.07, "DD-r²SCAN": 0.07, "HISS": 0.07, "r²SCAN": 0.06}, "part_of_each_relaxation_energy_from_ions_beyond_the_cell_eV": 0.31, "states": [{"charge": 4, "net_spin_μB": 0, "structure_in_HSE06": "One Os lies on a 6-fold site of Ti, with 6 O at 1.82 to 1.83 Å.", "relaxation_energy_eV": {"HSE06": 0.76, "DD-r²SCAN": 0.75, "HISS": 0.85, "r²SCAN": 0.62}, "phonon_energy_meV": {"HSE06": 39, "DD-r²SCAN": 36, "HISS": 42, "r²SCAN": 33}, "Huang_Rhys_factor": {"HSE06": 15.0, "DD-r²SCAN": 16.0, "HISS": 16.0, "r²SCAN": 13.0}}, {"charge": 3, "net_spin_μB": 1, "structure_in_HSE06": "One Os lies on a 6-fold site of Ti, with 6 O at 1.82 to 1.89 Å.", "relaxation_is_a_rough_one_from_an_extended_curve_in": "HSE06", "relaxation_energy_eV": {"HSE06": 0.8, "DD-r²SCAN": 0.78, "HISS": 0.88, "r²SCAN": 0.65}, "phonon_energy_meV": {"HSE06": 39, "DD-r²SCAN": 37, "HISS": 42, "r²SCAN": 35}, "Huang_Rhys_factor": {"HSE06": 16.0, "DD-r²SCAN": 16.0, "HISS": 17.0, "r²SCAN": 13.0}}], "electron_capture": {"reaction": "Os_Ti(+4) + e⁻ → Os_Ti(+3)", "centre": "attractive", "energy_released_eV": {"HSE06": 2.62, "DD-r²SCAN": 2.92, "HISS": 3.29, "r²SCAN": 1.86}, "barrier_rests_on_an_extended_curve_in": "HSE06, DD-r²SCAN, HISS and r²SCAN", "Marcus's_barrier_eV": {"HSE06": 1.07, "DD-r²SCAN": 1.51, "HISS": 1.69, "r²SCAN": 0.59}, "emitted_light_eV": {"DD-r²SCAN": 2.13, "HISS": 2.4, "r²SCAN": 1.21}, "its_width_at_0_K_eV": {"HISS": 0.55}, "absorbed_light_that_frees_the_carrier_eV": {"DD-r²SCAN": 3.67}, "doubts_on_the_cross_section": "In HSE06 the capture releases over three times its relaxation energy, where one vibration gives far too little, and other routes usually take over. The coupling along the line is very weak, as it is where symmetry forbids it, so other vibrations, or a band just past the edge, may carry the capture. An attractive centre often captures much faster through its hydrogen-like states.", "direct_multiphonon_cross_section_at_300_K_cm²": {"HSE06": 3.5e-24, "DD-r²SCAN": "under 1e-24", "HISS": "under 1e-24", "r²SCAN": 8.5e-21}, "in_HSE06": {"coupling_eV_per_u½Å": 0.0037, "coupling_taken_at": "Os_Ti(+3)", "Sommerfeld_factor_at_300_K": 2.0, "coefficient_at_300_K_cm³_per_s": 4.1e-17, "cross_section_cm²": {"150 K": 1e-24, "450 K": 2.3e-23}, "its_activation_energy_near_300_K_eV": 0.09}}, "hole_capture": {"reaction": "Os_Ti(+3) + h⁺ → Os_Ti(+4)", "centre": "repulsive", "energy_released_eV": {"HSE06": 0.74, "DD-r²SCAN": 0.83, "HISS": 0.77, "r²SCAN": 0.44}, "barrier_on_the_curves_eV": {"HSE06": 0.0, "DD-r²SCAN": 0.0, "HISS": 0.0, "r²SCAN": 0.01}, "Marcus's_barrier_eV": {"HSE06": 0.0, "DD-r²SCAN": 0.0, "HISS": 0.0, "r²SCAN": 0.02}, "emitted_light_eV": {"DD-r²SCAN": 0.08}, "absorbed_light_that_frees_the_carrier_eV": {"DD-r²SCAN": 1.62, "HISS": 1.65, "r²SCAN": 1.09}, "no_cross_section": "No usable electron–phonon coupling was obtained."}, "agreement_between_methods": {"the_level_lies": {"in the gap's lower half": "HSE06, DD-r²SCAN, HISS and r²SCAN"}, "the_lower_barrier_on_the_curves_is": {"the hole's": "HSE06, DD-r²SCAN, HISS and r²SCAN"}, "the_electron's_capture_is": {"inverted": "HSE06, DD-r²SCAN, HISS and r²SCAN"}, "the_hole's_capture_is": {"not inverted": "HSE06, HISS and r²SCAN", "inverted": "DD-r²SCAN"}, "range_of_λ_among_the_hybrids_as_percent_of_its_mean": 12}, "atoms_in_HSE06": {"orbital_that_takes_the_carrier": "By Löwdin's projections at x = 0.5 and one k-point, which can make like atoms differ, it has 42% on Os1 (mostly d), 12% on O1 (mostly p), 12% on O2 (mostly p), 12% on O4 (mostly p) and 11% on O6 (mostly p), and 1% on the half of the atoms that is furthest from the defect.", "bonds_and_near_distances_that_change_most_Å_from_+4_to_+3": ["O6–Ti2 2.220 → 2.117", "Ti1–O4 2.211 → 2.112", "Ti3–O2 2.231 → 2.146", "Ti4–O1 2.251 → 2.169", "Sr3–O1 2.952 → 2.885", "Sr2–O6 2.954 → 2.891"], "columns": "atom | place at x = 0, in Å from the defect's middle | move to x = 1, in Å | moments at x = 0 and 1, in μB | Bader charges likewise", "nearest_atoms": ["Os1 | 0.00 0.00 0.00 | 0.00 0.00 0.00 | 0.00 0.59 | 3.08 2.87", "O1 | -0.10 0.00 -1.82 | 0.03 -0.01 -0.05 | 0.00 0.10 | -1.08 -1.17", "O2 | -1.24 -1.33 0.08 | -0.03 -0.04 -0.01 | 0.00 0.10 | -1.08 -1.17", "O3 | 1.34 -1.23 -0.06 | 0.01 0.01 0.04 | 0.00 -0.02 | -1.09 -1.11", "O4 | 1.24 1.34 -0.06 | 0.04 0.05 0.01 | 0.00 0.10 | -1.09 -1.19", "O5 | -1.34 1.25 0.07 | 0.01 -0.01 -0.02 | 0.00 -0.02 | -1.10 -1.12", "O6 | 0.09 0.01 1.83 | -0.02 0.01 0.06 | 0.00 0.09 | -1.10 -1.20", "Sr1 | 0.00 2.84 1.99 | 0.01 -0.04 -0.01 | 0.00 0.00 | 1.65 1.65", "Sr2 | -2.85 -0.04 2.00 | 0.04 -0.01 -0.02 | 0.00 0.00 | 1.65 1.65", "Sr3 | 2.84 -0.01 -2.06 | -0.04 0.01 0.01 | 0.00 0.00 | 1.65 1.65", "Ti1 | 2.84 2.86 -0.04 | -0.03 -0.03 -0.01 | 0.00 0.00 | 2.40 2.41", "Ti2 | -0.02 -0.06 4.04 | 0.00 0.00 -0.04 | 0.00 0.00 | 2.40 2.41", "Ti3 | -2.83 -2.90 -0.06 | 0.03 0.02 0.00 | 0.00 0.00 | 2.39 2.40", "Ti4 | 0.04 -0.02 -4.07 | -0.01 -0.01 0.03 | 0.00 0.00 | 2.39 2.40"]}, "curves_in_HSE06": {"columns": "x | Q in u½Å | the cell's energy in eV above its own minimum, of Os_Ti(+4) | of Os_Ti(+3). Brackets mark a point that the curve leaves out, as one charge's electrons are changing their state there or before it, and a dash one that wasn't obtained.", "points": ["-2.23 | -3.62 | 2.615 | –", "-1.66 | -2.70 | 1.412 | –", "-1.11 | -1.80 | 0.610 | –", "-0.55 | -0.89 | 0.146 | –", "0.00 | 0.00 | 0.000 | –", "0.25 | 0.41 | 0.029 | 0.276", "0.50 | 0.81 | 0.116 | 0.122", "0.75 | 1.22 | 0.257 | 0.030", "1.00 | 1.62 | 0.453 | 0.000", "1.53 | 2.49 | 1.040 | 0.139", "2.11 | 3.43 | (1.867) | 0.599", "2.70 | 4.38 | (2.680) | 1.400", "3.32 | 5.39 | – | 2.598"]}, "host_crystal": {"primitive_cell_Å": ["-5.5178 0.0000 0.0000", "0.0000 -5.5178 0.0000", "2.7589 2.7589 3.9129"], "supercell_matrix": [[-2, 1, 0], [-1, -1, 1], [2, 1, 3]], "nearest_image_Å": 12.3, "means_over_directions_in_r²SCAN": {"optical_permittivity": 5.65, "static_permittivity": 335.0, "mean_longitudinal_optical_phonon_meV": 91}, "masses_of_one_band_and_valley_in_HSE06": {"electron": {"density_of_states": 1.0, "harmonic_mean": 0.59}, "hole": {"density_of_states": 3.2, "harmonic_mean": 1.2}}}, "notes_on_the_results": {"notes_with_values_in_HSE06_unless_they_name_another_method": ["In DD-r²SCAN and r²SCAN the carrier changes its orbital on the defect between the minima. The curves keep to one orbital, so barriers beyond that change are less sure.", "In HISS the charge correction of Os_Ti(+4) is large or fits poorly, so the level is less sure.", "In the search for starts, HSE06's perfect cell of this host gained energy by distorting, and a defect's two charges may take unequal parts of that gain."]}, "run_times": ["HSE06 relaxation and search for lower electronic states in our DFT code, 3 runs (130 atoms): 29 to 51 s each on one H100.", "HSE06 in our DFT code: both charges' relaxations, the points of both curves, and the searches for lower electronic states (130 atoms): 268 s on one H100.", "HSE06 relaxation of the perfect supercell, and band edges in the primitive cell, in our DFT code (130 atoms): 22 s on one H100.", "HSE06 electron–phonon couplings with the band edges in our DFT code (130 atoms): 91 s on one H100.", "DD-r²SCAN in our DFT code: both charges' relaxations, the points of both curves, and the searches for lower electronic states (130 atoms): 337 s on one H100.", "DD-r²SCAN relaxation of the perfect supercell, and band edges in the primitive cell, in our DFT code (130 atoms): 32 s on one H100.", "HISS in our DFT code: both charges' relaxations, the points of both curves, and the searches for lower electronic states (130 atoms): 289 s on one H100.", "HISS relaxation of the perfect supercell, and band edges in the primitive cell, in our DFT code (130 atoms): 38 s on one H100.", "r²SCAN in our DFT code: both charges' relaxations, the points of both curves, and the searches for lower electronic states (130 atoms): 1,027 s on 32 vCPUs (AMD EPYC 9755).", "r²SCAN relaxation of the perfect supercell, and band edges in the primitive cell, in our DFT code (130 atoms): 18 s on 32 vCPUs (Intel Xeon)."]}